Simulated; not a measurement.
{"formula": "Hf3ZrO8", "space_group": "I-42m", "property": "point defect", "of": {"defect": "Al on Zr's site"}, "method": {"name": "HSE06 supercell at one k-point, with the atoms relaxed from where r²SCAN left them after a search in PBEsol, and corrected for its size, with r²SCAN's changes of energy in a larger supercell of 144 atoms", "program": "VASP 6.6.1, with our DFT code for the band gap and the permittivities, and pydefect 0.10.1 for the correction", "known_error": "Only two deep acceptors' levels were checked, which were 0.06 and 0.13 eV deeper than measured; those tests had no larger supercell and no relaxation in the hybrid."}, "notes": ["Charges from +1 to −1 were calculated, in a supercell of 60 atoms whose images lie 9.6 Å apart. There, at one mean-value k-point, away from Γ, VASP relaxed eleven defect structures with PBEsol, and then, with r²SCAN, the best at each charge that the defect held. A relaxation stops, often at its first step in the second functional, once it is predicted to gain under 4 meV more in the first or 8 meV in the second, and that gain is counted. One that runs out of steps may have up to 50 meV left. The size correction (after Kumagai and Oba) uses a static permittivity of 17 to 129 by axis.", "This Al has no valence electron left to give once the defect's charge is −1, so at +1 the further holes are on the host's atoms, some of which may have formed a new bond. Only the nearest neighbours are listed, so longer bonds may be left out.", "The remaining notes are on the crystal's structure and ground state.", "The gap in r²SCAN is typically 20 to 30% too narrow, by our tests."], "caution": "Some of these results are doubtful; see the notes after them.", "values": {"host_band_gap_eV": 6.17, "stable_charges": [1, -1], "transition_levels": [{"charges": "+1/-1", "above_valence_band_eV": 1.55, "below_conduction_band_eV": 4.63}]}, "structure": {"cell": {"a": 5.067, "c": 10.419}, "sites": [["Hf", "2a", 0, 0, 0], ["Hf", "4d", 0, 0.5, 0.25], ["Zr", "2b", 0, 0, 0.5], ["O", "8i", 0.2487, 0.2487, 0.0985], ["O", "8i", 0.2498, 0.2498, 0.3478]], "relaxed_in": "r²SCAN", "starting_structure": "an ordered model of a disordered alloy, made by putting other elements into a structure from the Materials Project or the Crystallography Open Database and relaxing it with the learned potential PET-OMat"}, "ground_state": {"method": "r²SCAN", "program": "our DFT code", "energy_above_hull_meV_per_atom": 43, "magnetic_order": "none"}, "notes_on_the_results": {"notes": ["VASP then relaxed the perfect cell and three of the defect's structures in HSE06, on the same lattice. The perfect cell's atoms hardly moved. The valence-band top is the perfect cell's highest level, moved by r²SCAN's step from its k-point to the true top. The gap of 6.17 eV is HSE06's by our DFT code on r²SCAN's structure, plus the 0.02 eV by which relaxing widened it at the cell's k-point. These values leave out spin–orbit coupling, which hardly changes the ground state's gap.", "With r²SCAN, VASP also relaxed the states that are stable or nearly so in a larger supercell, of 144 atoms whose images lie 11.9 Å apart, and corrected them likewise. That changed their energies by −0.17 eV at +1, −0.15 eV at 0 and 0.00 eV at −1. HSE06 wasn't run in that cell, and its energies at those charges are given the same changes.", "As the Fermi level rises through the gap, the defect's charge goes from +1 to −1. (+1/−1) lies 1.55 eV above the valence-band top and 4.63 eV below the conduction-band bottom. It takes more than one electron at once (negative U), and there the charge 0 lies 0.57 eV higher.", "Counting from the valence-band top, the study from r²SCAN's energies, in HSE06's gap of 6.15 eV on r²SCAN's structure, has (+1/−1) at 1.37 eV.", "At a charge of −1, it has 4 O at 1.84 Å, where Zr had 8 O at 2.07 to 2.39 Å (of which 4 O are now 2.63 to 2.67 Å away). At a charge of +1, it has 6 O at 1.82 to 2.49 Å, where Zr had 8 O at 2.07 to 2.39 Å (of which 2 O are now 2.80 to 2.87 Å away), and lies 0.6 Å off the site, and one O atom has moved 1.2 Å off its site.", "The defect's own relaxation in HSE06 gained 0.03 eV at +1, 0.03 eV at 0 and 0.01 eV at −1.", "HSE06 often makes so wide a gap too narrow, by a few tenths of an eV or, in the widest, by over 2 eV, so levels may lie further from one edge or both than is given, and one just inside the true gap may be missed."]}, "run_times": {"this_property": ["Our DFT code, HSE06 single point with band energies (12 atoms, 75 k-points, bands at 6 k-points): 74 s on 16 vCPUs (AMD EPYC).", "Our DFT code, r²SCAN single point with band energies (12 atoms, 147 k-points, bands at 4 k-points): 9 s on 4 vCPUs (AMD EPYC).", "Our DFT code, r²SCAN DFPT Γ-point phonons, permittivity and Born charges with their ground state (12 atoms, 75 k-points, further k-points of its own for the field's response): 20 s on 16 vCPUs (AMD EPYC).", "pydefect, finite-size charge corrections, 13 runs: 2 to 4 s each on 4 vCPUs, summing to 30 s.", "Its runs, timed or not, include those on the perfect crystal, and the semilocal search for the defect's structures."]}}